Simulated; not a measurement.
{"formula": "WPt9Cu2", "space_group": "P4/mmm", "property": "Bader charges", "method": {"name": "r²SCAN, with Bader's analysis of the density", "program": "our DFT code", "known_error": "In our tests on over 100 crystals, our DFT code's and VASP's mean charges of an element differed by 0.01 e in the median, and by about 0.3 e at most, in perchlorates, where our DFT code's match a calculation with all the electrons."}, "notes": ["Sites are numbered by element in the order of the structure's list, and are given only where an element's atoms differ by 0.05 e or more.", "A Bader charge is not an oxidation state: in a salt it's usually smaller, and in an alloy it also counts how the atoms share the space.", "Our own script averages the atoms' charges, and gives any maximum of the density on a bond between two like atoms of a non-metal or metalloid to those atoms.", "Electrons between the atoms, as in an electride, count as an atom's unless the density has a maximum there.", "The values leave out spin–orbit coupling."], "values": {"mean_charges_e": {"W": 1.46, "Pt": -0.27, "Cu": 0.47}, "charges_of_unlike_sites_e": {"Pt1": -0.42, "Pt2": -0.17, "Pt3": -0.18, "Pt4": -0.31}, "mean_basin_volumes_Å3": {"W": 12.2, "Pt": 16.0, "Cu": 10.1}}, "structure": {"cell": {"a": 3.897, "c": 11.619}, "sites": [["W", "1a", 0, 0, 0], ["Pt", "1c", 0.5, 0.5, 0], ["Pt", "2e", 0, 0.5, 0.5], ["Pt", "2h", 0.5, 0.5, 0.3341], ["Pt", "4i", 0, 0.5, 0.1661], ["Cu", "2g", 0, 0, 0.338]], "relaxed_in": "r²SCAN", "starting_structure": "a calculated one from the Alexandria database"}, "ground_state": {"method": "r²SCAN", "program": "our DFT code", "energy_above_hull_meV_per_atom": 40, "magnetic_order": "none"}, "run_times": {"this_property": ["Our DFT code, r²SCAN single point with Bader charges (12 atoms, 486 k-points): 32 s on 4 vCPUs (AMD EPYC)."]}}